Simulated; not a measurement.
{"formula": "Li3Sc3GeS8", "space_group": "R-3m", "property": "refractive index and optical absorption", "method": {"name": "r²SCAN by independent particles, moved to HSE06's gap, without excitons, local fields, phonons or spin–orbit coupling", "program": "dft", "known_error": "In our tests on 54 crystals with direct gaps over 1.2 eV, it missed the refractive index measured below the gap by 3% on average, while Abbe numbers were about a quarter too high, and absorption near the edge was often only half the measured."}, "notes": ["The onsets share the error of HSE06's gap. In our tests on 150 semiconductors to which it gave 1 to 4 eV, HSE06 missed the measured gap by 0.3 eV on average, and was up to about 1 eV too narrow in ionic ones."], "caution": "Some of these results are doubtful; see the notes after them.", "structure": {"cell": {"a": 7.313, "c": 18.266}, "sites": [["Li", "9d", 0.5, 0, 0.5], ["Sc", "9e", 0.5, 0, 0], ["Ge", "3a", 0, 0, 0], ["S", "6c", 0, 0, 0.254], ["S", "18h", 0.157, 0.843, 0.077]], "relaxed_in": "r²SCAN", "starting_structure": "a calculated one from the Alexandria database"}, "values": {"refractive_index_at_long_wavelengths": 2.58, "electronic_permittivity": 6.68, "refractive_index_at_589_nm": 2.73, "refractive_index_at_589_nm_by_polarisation": {"across c": 2.85, "along c": 2.5}, "birefringence_at_long_wavelengths": 0.249, "birefringence_at_589_nm": 0.35, "abbe_number": null, "onset_of_direct_absorption_at_1_per_μm_eV": 1.05, "onset_above_band_gap_eV": 0.05, "onset_of_direct_absorption_at_10_per_μm_eV": 2.96, "direct_absorption_at_589_nm_per_μm": 1.4, "efficiency_of_an_ideal_solar_cell_0.5_μm_thick_by_direct_absorption_percent": 25.0}, "ground_state": {"method": "r²SCAN", "program": "dft", "energy_above_hull_meV_per_atom": 56, "magnetic_order": "none"}, "notes_on_the_results": {"notes": ["Every transition is moved up by 0.57 eV, which makes the least direct gap 1.00 eV, as in HSE06. That is also its band gap.", "The transition across r²SCAN's least direct gap, at Γ, is weak: its Kane energy 2|p|²/m is 0.43 eV, as a mean over polarisations (0.65 across c and 0.00 along c). That is summed over the 2 transitions within about 0.03 eV of the lowest. The first transition at that point whose mean Kane energy is 1 eV or more lies 1.77 eV higher.", "Some polarisation reaches 1 per μm at 1.03 eV, and at 1.21 eV all of them do, a spread of 0.18 eV. By axis, it is first reached at 1.03 eV across c and 1.21 eV along c.", "Up to 8 eV, the mean ε₂, smoothed by 0.1 eV, has peaks of 0.74 at 1.3 eV, 5.0 at 3.7 eV, 5.7 at 4.2 eV and 9.8 at 6.5 eV.", "Light of 589 nm lies above the direct gap, so the index there is the real part of a complex one, which we haven't tested and which can change fast with the wavelength. The mean index rises by 0.2567 from 656 to 486 nm, for an Abbe number of 6.8, which doesn't count, since the crystal absorbs at or near those wavelengths.", "Sunlight (AM1.5G) offers 48.0 mA/cm² above the band gap of 1.00 eV, of which a film 500 nm thick on a mirror, with no reflection at its front, absorbs 38.4. With only the radiative loss of a perfect absorber with that gap, a film's efficiency would be 25.0%. That is as uncertain as the absorption near the edge.", "The shift exceeds the gap that it corrects, so the strength of the absorption near the edge is uncertain.", "The remaining notes are on the crystal's structure and ground state.", "In r²SCAN, a gap as narrow as this crystal's is often half the real one, or less."]}, "run_times": {"this_property": ["HSE06 single point with band energies (15 atoms, 4×4×4 k-mesh, bands at 1 k-point): 37 s on 16 vCPUs (Intel Xeon).", "r²SCAN single point with independent-particle optics (15 atoms, 5×5×5 k-mesh, 123 bands, k·p interpolation between the k-points): 72 s on 4 vCPUs (Intel Xeon).", "r²SCAN single point with independent-particle optics (15 atoms, 5×5×5 k-mesh, 1 k-point for the optics, 34 empty bands): 28 s on 4 vCPUs (Intel Xeon).", "Together these used 17 vCPU-minutes."]}}